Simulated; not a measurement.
{"formula": "V2O5", "space_group": "Pbam", "property": "refractive index and optical absorption", "method": {"name": "r²SCAN by independent particles, moved to HSE06's gap, without excitons, local fields, phonons or spin–orbit coupling", "program": "dft", "known_error": "In our tests on 54 crystals with direct gaps over 1.2 eV, it missed the refractive index measured below the gap by 3% on average, while Abbe numbers were about a quarter too high, and absorption near the edge was often only half the measured."}, "notes": ["The onsets share the error of HSE06's gap. In our tests on 25 oxides of early transition metals to which it gave 2 to 4 eV, HSE06 missed the measured gap, mostly an edge of absorption, by 0.4 eV on average, and was usually too wide.", "The remaining notes are on the crystal's structure and ground state.", "The gap in r²SCAN is typically 20 to 30% too narrow, by our tests."], "caution": "The crystal's structure or ground state is in some doubt; see the notes after the results.", "structure": {"cell": {"a": 4.874, "b": 12.17, "c": 3.222}, "sites": [["V", "4g", 0.1266, 0.1363, 0], ["O", "2a", 0, 0, 0], ["O", "4g", 0.1522, 0.7922, 0], ["O", "4h", 0.2153, 0.6284, 0.5]], "relaxed_in": "r²SCAN", "starting_structure": "a calculated one from the Alexandria database"}, "values": {"refractive_index_at_long_wavelengths": 2.31, "electronic_permittivity": 5.32, "refractive_index_at_589_nm": 2.47, "refractive_index_at_589_nm_by_polarisation": {"along a": 2.26, "along b": 2.54, "along c": 2.6}, "birefringence_at_long_wavelengths": 0.233, "birefringence_at_589_nm": 0.343, "abbe_number": null, "onset_of_direct_absorption_at_1_per_μm_eV": 3.13, "onset_above_band_gap_eV": 0.49, "onset_of_direct_absorption_at_10_per_μm_eV": 3.2, "direct_absorption_at_589_nm_per_μm": 0, "efficiency_of_an_ideal_solar_cell_0.5_μm_thick_by_direct_absorption_percent": 3.0}, "measured": ["Measured on V2O5 (Pmmn): electronic permittivity 4.", "Measured on V2O5 (Pmmn): refractive index 2.42."], "ground_state": {"method": "r²SCAN", "program": "dft", "energy_above_hull_meV_per_atom": 62, "magnetic_order": "none"}, "notes_on_the_results": {"notes": ["Every transition is moved up by 1.00 eV, which makes the least direct gap 2.71 eV, as in HSE06. The band gap in HSE06 is 2.64 eV, and without phonons nothing is absorbed between the two.", "The transition across r²SCAN's least direct gap, at Γ, is forbidden or nearly so: its Kane energy 2|p|²/m is under 0.01 eV. The first transition at that point whose mean Kane energy is 1 eV or more lies 0.76 eV higher.", "Direct absorption that is under 1 per μm, but can still matter in a thick piece, begins at the least direct gap of 2.71 eV.", "Some polarisation reaches 1 per μm at 3.11 eV, and at 3.36 eV all of them do, a spread of 0.25 eV. By axis, it is first reached at 3.29 eV along a, 3.36 eV along b and 3.11 eV along c.", "Up to 10 eV, the mean ε₂, smoothed, has peaks of 7.3 at 4.1 eV, 7.8 at 4.5 eV and 5.8 at 8.0 eV.", "The mean index rises by 0.1612 from 656 to 486 nm, for an Abbe number of 9.1, which doesn't count, since the crystal absorbs at or near those wavelengths.", "Sunlight (AM1.5G) offers 4.6 mA/cm² above the band gap of 2.64 eV, of which a film 500 nm thick on a mirror, with no reflection at its front, absorbs 1.4 by direct transitions. With only the radiative loss of a perfect absorber with that gap, a film's efficiency would be 3.0%.", "The remaining notes are on the crystal's structure and ground state.", "The crystal lies 62 meV per atom above another structure of this formula, one from our own calculations in space group P4/n.", "Another structure of this formula, a measured one (COD 2020756) in space group Pmmn, lies 50 meV per atom below the crystal."]}, "run_times": {"this_property": ["HSE06 single point (14 atoms, 64 k-points): 15 s on 16 vCPUs (AMD EPYC).", "r²SCAN single point with independent-particle optics, 2 runs (14 atoms, 100 k-points): 17 s (1 k-point for the optics, 41 empty bands) and 3.7 min (62 empty bands) on 4 vCPUs (AMD EPYC).", "Together these used 20 vCPU-minutes."]}}